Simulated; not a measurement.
{"series": "XPS lines: interstitial H beside site 99 in a stack of HfO₂/SiO₂ on Si(001), and in stacks of the same bonding, by the high-κ layer's share of Zr", "what_changes": "the high-κ layer's share of Zr. The atom with the hole differs too, as each member says", "about": "These values are gathered from the members' own records, and the series may have further members that aren't given here. A pair of members is compared in the methods that have both. The methods disagree on it if two put it in opposite orders, each by more than any stated margin, and it's otherwise too close to tell if one is within that margin. Signs are counted likewise. A percentage is null where the mean size is within the margin. Agreement between methods doesn't show that they're right.", "quantities": [{"quantity": "the change that the defect makes in an atom's O 1s binding energy, in eV, with the defect in charge +1", "methods_and_checks": ["XPS binding energies by ΔSCF in VASP 6.6.1, with plane waves to 420 eV and PAW potentials, in the screened hybrid HSE06, the meta-GGA r²SCAN and the GGA PBEsol, each self-consistent. A binding energy is the total energy with one core electron taken from one atom, less the ground state's, with the atoms held. The valence electrons relax about the hole. The hole is spherical and has no spin, and the other core electrons are frozen, so there are no multiplets, spin–orbit splittings, satellites or widths. The structures were relaxed beforehand in our DFT code's HSE06. The runs have the one k-point (¼, ¼, ¼). The electron leaves the cell, and the hole's periodic images are removed by this study's own solution of Komsa and Pasquarello's model, with the layers' calculated optical permittivities. That leaves a lone hole at its nearest interface, with the thick layer on each side going on for ever, and with any layer of under 8.5 Å between them as it is. No layer has free carriers. The defect has the lowest form that a search found near its site, from starts that were built by rule or proposed by learned potentials. It's named as it was built, and its bonds show what it became. Only a few of the added and near atoms have a hole. Most near ones were picked for a bond to an added atom or for the largest change of their potential in our DFT code, so they aren't typical. Each charge has the spin that a search for lower electronic states found in our DFT code, and keeps it with the hole. Of the charges that stayed at the defect, those given are up to three that HSE06 has lowest as the Fermi level crosses the gap of Si, with the one at its top, and the neutral one of a bare O vacancy. None under −4 was tried, and those over +4 only for some impurities and added protons. The defect's own images are removed by that model too, with static permittivities, and its cell is lined up with the clean stack at the far atoms. Each binding energy is calculated as a difference from the same line in a gas, and put on an absolute scale by the measured O 1s at 539.9 eV in H₂O (as given in Huang, J. Chem. Theory Comput., 20, 7990, 2024). A shift uses no measured value. The valence edge of Si is its bulk's, at the layer's middle in the clean stack, in each functional's own bands, and a crystal's includes spin–orbit coupling. Its distance from this cell's last filled level is our DFT code's, with r²SCAN's for PBEsol. A measurement from the Fermi level is higher by that level's height over the edge. Against measurements, this study's HSE06 values (r²SCAN's at metals) were off on average by 0.32 eV (28.4%) in 55 shifts of atoms at interfaces or defects (with the right sign in 50 of the 51 of 0.3 eV or more), 0.33 eV (12.1%) in 16 shifts between layers (with the right sign in 16 of the 16 of 0.3 eV or more) and 0.42 eV (42% of a typical shift of 1 eV) in 38 lines counted from another element's or from a metal's Fermi level. Our marks are 25% with nine right signs in ten for each of the first two groups, and 0.5 eV for the third. By those, the first misses. Without GeO₂'s values, whose miss led us to change Ge's PAW file, the first group was 0.29 eV (26.6%) off, and the first misses. 49 more measured values have no calculated one. A measured peak's assignment to a bonding is itself often inferred, and some were measured on another shell, as Ga's and Ge's 3d. Of the shifts in the first two groups, O's 12 were 0.50 eV (32.1%) off. As a test of the frozen core, HSE06's shifts between gas molecules were set against all-electron ΔSCF in PySCF: O 1s was, on average over 15 shifts, 0.02 eV (1%) off. Each value is one atom's, in one small model, and atoms of one bonding differ by a few tenths of an eV in a glass. The core is frozen but for the hole."], "members": [{"member": "0%: interstitial H, 0.9 Å into the Si from interface 1: O97, 2.5 Å from the defect's centre, with bonds to two Si"}, {"member": "100%: interstitial H, 0.9 Å into the Si from interface 1: O97, 2.5 Å from the defect's centre, with bonds to two Si", "HSE06": 0.97, "r²SCAN": 0.93, "PBEsol": 0.83}]}, {"quantity": "the change that the defect makes in an atom's Si 2p binding energy, in eV, with the defect in charge +1", "methods_and_checks": ["XPS binding energies by ΔSCF in VASP 6.6.1, with plane waves to 420 eV and PAW potentials, in the screened hybrid HSE06, the meta-GGA r²SCAN and the GGA PBEsol, each self-consistent. A binding energy is the total energy with one core electron taken from one atom, less the ground state's, with the atoms held. The valence electrons relax about the hole. The hole is spherical and has no spin, and the other core electrons are frozen, so there are no multiplets, spin–orbit splittings, satellites or widths. The structures were relaxed beforehand in our DFT code's HSE06. The runs have the one k-point (¼, ¼, ¼). The electron leaves the cell, and the hole's periodic images are removed by this study's own solution of Komsa and Pasquarello's model, with the layers' calculated optical permittivities. That leaves a lone hole at its nearest interface, with the thick layer on each side going on for ever, and with any layer of under 8.5 Å between them as it is. No layer has free carriers. The defect has the lowest form that a search found near its site, from starts that were built by rule or proposed by learned potentials. It's named as it was built, and its bonds show what it became. Only a few of the added and near atoms have a hole. Most near ones were picked for a bond to an added atom or for the largest change of their potential in our DFT code, so they aren't typical. Each charge has the spin that a search for lower electronic states found in our DFT code, and keeps it with the hole. Of the charges that stayed at the defect, those given are up to three that HSE06 has lowest as the Fermi level crosses the gap of Si, with the one at its top, and the neutral one of a bare O vacancy. None under −4 was tried, and those over +4 only for some impurities and added protons. The defect's own images are removed by that model too, with static permittivities, and its cell is lined up with the clean stack at the far atoms. Each binding energy is calculated as a difference from the same line in a gas, and put on an absolute scale by the measured Si 2p at 107.3 eV in SiH₄ (as given in Ozaki, arXiv:1607.05544, 2016). A shift uses no measured value. The valence edge of Si is its bulk's, at the layer's middle in the clean stack, in each functional's own bands, and a crystal's includes spin–orbit coupling. Its distance from this cell's last filled level is our DFT code's, with r²SCAN's for PBEsol. A measurement from the Fermi level is higher by that level's height over the edge. Against measurements, this study's HSE06 values (r²SCAN's at metals) were off on average by 0.32 eV (28.4%) in 55 shifts of atoms at interfaces or defects (with the right sign in 50 of the 51 of 0.3 eV or more), 0.33 eV (12.1%) in 16 shifts between layers (with the right sign in 16 of the 16 of 0.3 eV or more) and 0.42 eV (42% of a typical shift of 1 eV) in 38 lines counted from another element's or from a metal's Fermi level. Our marks are 25% with nine right signs in ten for each of the first two groups, and 0.5 eV for the third. By those, the first misses. Without GeO₂'s values, whose miss led us to change Ge's PAW file, the first group was 0.29 eV (26.6%) off, and the first misses. 49 more measured values have no calculated one. A measured peak's assignment to a bonding is itself often inferred, and some were measured on another shell, as Ga's and Ge's 3d. Of the shifts in the first two groups, Si's 36 were 0.20 eV (10.8%) off. As a test of the frozen core, HSE06's shifts between gas molecules were set against all-electron ΔSCF in PySCF: Si 2p was, on average over 5 shifts, 0.26 eV (12%) too large. Each value is one atom's, in one small model, and atoms of one bonding differ by a few tenths of an eV in a glass. The core is frozen but for the hole."], "members": [{"member": "0%: interstitial H, 0.9 Å into the Si from interface 1: Si85, bonded to the added H, with bonds to three Si and one H"}, {"member": "0%: interstitial H, 0.9 Å into the Si from interface 1: Si96, 4.6 Å from the defect's centre, with bonds to two O and two Si"}, {"member": "100%: interstitial H, 0.9 Å into the Si from interface 1: Si85, bonded to the added H, with bonds to three Si and one H", "HSE06": 1.22}]}, {"quantity": "the change that the defect makes in an atom's O 1s binding energy, in eV, with the defect in charge −1", "methods_and_checks": ["XPS binding energies by ΔSCF in VASP 6.6.1, with plane waves to 420 eV and PAW potentials, in the screened hybrid HSE06, the meta-GGA r²SCAN and the GGA PBEsol, each self-consistent. A binding energy is the total energy with one core electron taken from one atom, less the ground state's, with the atoms held. The valence electrons relax about the hole. The hole is spherical and has no spin, and the other core electrons are frozen, so there are no multiplets, spin–orbit splittings, satellites or widths. The structures were relaxed beforehand in our DFT code's HSE06. The runs have the one k-point (¼, ¼, ¼). The electron leaves the cell, and the hole's periodic images are removed by this study's own solution of Komsa and Pasquarello's model, with the layers' calculated optical permittivities. That leaves a lone hole at its nearest interface, with the thick layer on each side going on for ever, and with any layer of under 8.5 Å between them as it is. No layer has free carriers. The defect has the lowest form that a search found near its site, from starts that were built by rule or proposed by learned potentials. It's named as it was built, and its bonds show what it became. Only a few of the added and near atoms have a hole. Most near ones were picked for a bond to an added atom or for the largest change of their potential in our DFT code, so they aren't typical. Each charge has the spin that a search for lower electronic states found in our DFT code, and keeps it with the hole. Of the charges that stayed at the defect, those given are up to three that HSE06 has lowest as the Fermi level crosses the gap of Si, with the one at its top, and the neutral one of a bare O vacancy. None under −4 was tried, and those over +4 only for some impurities and added protons. The defect's own images are removed by that model too, with static permittivities, and its cell is lined up with the clean stack at the far atoms. Each binding energy is calculated as a difference from the same line in a gas, and put on an absolute scale by the measured O 1s at 539.9 eV in H₂O (as given in Huang, J. Chem. Theory Comput., 20, 7990, 2024). A shift uses no measured value. The valence edge of Si is its bulk's, at the layer's middle in the clean stack, in each functional's own bands, and a crystal's includes spin–orbit coupling. Its distance from this cell's last filled level is our DFT code's, with r²SCAN's for PBEsol. A measurement from the Fermi level is higher by that level's height over the edge. Against measurements, this study's HSE06 values (r²SCAN's at metals) were off on average by 0.32 eV (28.4%) in 55 shifts of atoms at interfaces or defects (with the right sign in 50 of the 51 of 0.3 eV or more), 0.33 eV (12.1%) in 16 shifts between layers (with the right sign in 16 of the 16 of 0.3 eV or more) and 0.42 eV (42% of a typical shift of 1 eV) in 38 lines counted from another element's or from a metal's Fermi level. Our marks are 25% with nine right signs in ten for each of the first two groups, and 0.5 eV for the third. By those, the first misses. Without GeO₂'s values, whose miss led us to change Ge's PAW file, the first group was 0.29 eV (26.6%) off, and the first misses. 49 more measured values have no calculated one. A measured peak's assignment to a bonding is itself often inferred, and some were measured on another shell, as Ga's and Ge's 3d. Of the shifts in the first two groups, O's 12 were 0.50 eV (32.1%) off. As a test of the frozen core, HSE06's shifts between gas molecules were set against all-electron ΔSCF in PySCF: O 1s was, on average over 15 shifts, 0.02 eV (1%) off. Each value is one atom's, in one small model, and atoms of one bonding differ by a few tenths of an eV in a glass. The core is frozen but for the hole."], "members": [{"member": "0%: interstitial H, 1.4 Å into the amorphous SiO₂ from interface 1: O97, 5.8 Å from the defect's centre, with bonds to two Si"}, {"member": "100%: interstitial H, 2.7 Å into the amorphous SiO₂ from interface 2: O97, 6.9 Å from the defect's centre, with bonds to two Si", "HSE06": -0.05, "r²SCAN": -0.05, "PBEsol": -0.02}]}, {"quantity": "the change that the defect makes in an atom's Si 2p binding energy, in eV, with the defect in charge −1", "methods_and_checks": ["XPS binding energies by ΔSCF in VASP 6.6.1, with plane waves to 420 eV and PAW potentials, in the screened hybrid HSE06, the meta-GGA r²SCAN and the GGA PBEsol, each self-consistent. A binding energy is the total energy with one core electron taken from one atom, less the ground state's, with the atoms held. The valence electrons relax about the hole. The hole is spherical and has no spin, and the other core electrons are frozen, so there are no multiplets, spin–orbit splittings, satellites or widths. The structures were relaxed beforehand in our DFT code's HSE06. The runs have the one k-point (¼, ¼, ¼). The electron leaves the cell, and the hole's periodic images are removed by this study's own solution of Komsa and Pasquarello's model, with the layers' calculated optical permittivities. That leaves a lone hole at its nearest interface, with the thick layer on each side going on for ever, and with any layer of under 8.5 Å between them as it is. No layer has free carriers. The defect has the lowest form that a search found near its site, from starts that were built by rule or proposed by learned potentials. It's named as it was built, and its bonds show what it became. Only a few of the added and near atoms have a hole. Most near ones were picked for a bond to an added atom or for the largest change of their potential in our DFT code, so they aren't typical. Each charge has the spin that a search for lower electronic states found in our DFT code, and keeps it with the hole. Of the charges that stayed at the defect, those given are up to three that HSE06 has lowest as the Fermi level crosses the gap of Si, with the one at its top, and the neutral one of a bare O vacancy. None under −4 was tried, and those over +4 only for some impurities and added protons. The defect's own images are removed by that model too, with static permittivities, and its cell is lined up with the clean stack at the far atoms. Each binding energy is calculated as a difference from the same line in a gas, and put on an absolute scale by the measured Si 2p at 107.3 eV in SiH₄ (as given in Ozaki, arXiv:1607.05544, 2016). A shift uses no measured value. The valence edge of Si is its bulk's, at the layer's middle in the clean stack, in each functional's own bands, and a crystal's includes spin–orbit coupling. Its distance from this cell's last filled level is our DFT code's, with r²SCAN's for PBEsol. A measurement from the Fermi level is higher by that level's height over the edge. Against measurements, this study's HSE06 values (r²SCAN's at metals) were off on average by 0.32 eV (28.4%) in 55 shifts of atoms at interfaces or defects (with the right sign in 50 of the 51 of 0.3 eV or more), 0.33 eV (12.1%) in 16 shifts between layers (with the right sign in 16 of the 16 of 0.3 eV or more) and 0.42 eV (42% of a typical shift of 1 eV) in 38 lines counted from another element's or from a metal's Fermi level. Our marks are 25% with nine right signs in ten for each of the first two groups, and 0.5 eV for the third. By those, the first misses. Without GeO₂'s values, whose miss led us to change Ge's PAW file, the first group was 0.29 eV (26.6%) off, and the first misses. 49 more measured values have no calculated one. A measured peak's assignment to a bonding is itself often inferred, and some were measured on another shell, as Ga's and Ge's 3d. Of the shifts in the first two groups, Si's 36 were 0.20 eV (10.8%) off. As a test of the frozen core, HSE06's shifts between gas molecules were set against all-electron ΔSCF in PySCF: Si 2p was, on average over 5 shifts, 0.26 eV (12%) too large. Each value is one atom's, in one small model, and atoms of one bonding differ by a few tenths of an eV in a glass. The core is frozen but for the hole."], "members": [{"member": "0%: interstitial H, 1.4 Å into the amorphous SiO₂ from interface 1: Si85, 5.6 Å from the defect's centre, with bonds to four Si"}, {"member": "0%: interstitial H, 1.4 Å into the amorphous SiO₂ from interface 1: Si96, bonded to the added H, with bonds to two O, one H and one Si"}, {"member": "100%: interstitial H, 2.7 Å into the amorphous SiO₂ from interface 2: Si85, 6.7 Å from the defect's centre, with bonds to four Si", "HSE06": -0.03, "r²SCAN": -0.03, "PBEsol": -0.01}]}]}